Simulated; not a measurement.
{"formula": "CoGa3", "space_group": "P4_2/mnm", "property": "relaxed structure and ground state", "method": {"name": "vdW-DF3-opt2", "program": "VASP 6.6.1", "in_general": "The crystal is relaxed with density functional theory in VASP, a plane-wave PAW code, using vdW-DF3-opt2, a nonlocal van der Waals functional, with spin. DFT starts from a learned potential's guess (PET-MAD or PET-OMat) where that lies near the starting structure, and from the starting structure too where the guess goes far. A few collinear magnetic orders are tried wherever a moment survives, and the relaxation keeps the starting symmetry unless such an order lowers it. All this is at 0 K, for perfectly ordered crystals, without zero-point energy, spin–orbit coupling or a Hubbard U. VASP gives the energies, forces and stresses, and our own optimiser moves the atoms and the cell, with the stress corrected for the finite cutoff."}, "values": {"volume_Å3_per_atom": 15.61, "density_g_per_cm3": 7.13, "formation_energy_eV_per_atom": -0.25, "band_gap_eV": 0.0, "magnetic_order": "none"}, "structure": {"cell": {"a": 6.229, "c": 6.436}, "sites": [["Co", "4f", 0.1555, 0.1555, 0], ["Ga", "4c", 0, 0.5, 0], ["Ga", "8j", 0.3487, 0.3487, 0.2559]], "relaxed_in": "vdW-DF3-opt2", "starting_structure": "a measured one from the Crystallography Open Database", "before_relaxation": {"space_group": "P4_2/mnm", "cell": {"a": 6.23, "c": 6.431}, "sites": [["Co", "4f", 0.1538, 0.1538, 0], ["Ga", "4c", 0, 0.5, 0], ["Ga", "8j", 0.348, 0.348, 0.2546]]}}, "measured": ["Measured at an unlisted temperature: a = 6.230 Å and c = 6.431 Å (Journal of Solid State Chemistry 164, 100, 2002; COD 1536084). The relaxed volume is 0.1% larger. In the measured cell, the relaxed fractional coordinates put every atom within 0.02 Å of its measured place."], "notes_on_the_results": {"notes": ["Relaxed CoGa₃: space group P4_2/mnm, 16 atoms in the primitive cell, 15.61 Å³ per atom, 7.13 g/cm³", "Neighbours: Co has 8 Ga (2 at 2.35, 2 at 2.37 and 4 at 2.47 Å) and 1 Co at 2.74 Å. Ga1 has 2 Co at 2.35 Å (180° apart) and 8 Ga (4 at 2.84 and 4 at 2.88 Å). Ga2 has 3 Co (1 at 2.37 and 2 at 2.47 Å) and 5 Ga (1 at 2.67, 2 at 2.84 and 2 at 2.88 Å).", "Formation energy: −0.250 eV per atom, from ferromagnetic hcp Co (space group P6_3/mmc) and α-Ga (space group Cmce).", "Magnetism: no moments. No lower state came from starting with parallel or opposed spins.", "Band gap (vdW-DF3-opt2): none, as the valence and conduction bands overlap, by at least 0.63 eV. The density of states at the Fermi level, averaged over about 0.1 eV, is 0.22 per eV per atom."]}, "run_times": {"this_calculation": ["VASP, vdW-DF3-opt2 single point, 13 runs: from 58 s (16 atoms, 5×5×5 k-mesh, light settings) to 8.4 min (32 atoms, 4×4×4 k-mesh, spin-polarised, light settings) on 32 vCPUs, summing to 38 min.", "The learned potential PET-OMat, finite-difference Hessian to precondition DFT's relaxation (16 atoms): 8 s on 4 vCPUs (AMD EPYC).", "VASP, vdW-DF3-opt2 relaxation (16 atoms, 5×5×5 k-mesh, 4 steps): 4.6 min on 32 vCPUs (AMD EPYC).", "VASP, vdW-DF3-opt2 single point with band energies (16 atoms, 192 k-points, bands at 274 k-points): 12 min on 32 vCPUs (Intel Xeon).", "Together these used 29 vCPU-hours."]}}